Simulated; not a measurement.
{"formula": "K2CdO2", "space_group": "Pbcn", "property": "point defect", "of": {"defect": "Cd on K's site"}, "method": {"name": "r²SCAN supercell at one k-point, searched from several starting structures in PBEsol, corrected for its size, and set against HSE06's band edges", "program": "VASP 6.6.1, with our DFT code for the band edges and the permittivity, and pydefect 0.10.1 for the correction"}, "notes": ["Charges from +1 to −1 were calculated, in a supercell of 80 atoms whose images lie 12.3 Å apart. There, at one mean-value k-point, away from Γ, VASP relaxed eleven defect structures with PBEsol, and then, with r²SCAN, the best at each charge that the defect held. A relaxation stops, often at its first step in the second functional, once it is predicted to gain under 4 meV more in the first or 8 meV in the second, and that gain is counted. One that runs out of steps may have up to 50 meV left. The size correction (after Kumagai and Oba) uses a static permittivity of 8.4 to 11.5 by axis.", "The remaining notes are on the crystal's structure and ground state.", "The gap of an oxide of Zn, Cd, In or tetravalent Sn in r²SCAN is often half the real one."], "caution": "Some of these results are doubtful; see the notes after them.", "values": {"host_band_gap_eV": 2.73, "stable_charges": [1, -1], "further_charges_may_be_stable": true, "transition_levels": [{"charges": "+1/-1", "above_valence_band_eV": 2.58, "below_conduction_band_eV": 0.15}], "formation_energy_with_fermi_level_at_valence_band_top_eV": {"+1": -1.51, "-1": 3.64}, "formation_energy_with_fermi_level_in_mid_gap_eV": -0.14, "growth_for_these_energies": {"favours_the_defect": "most", "chemical_potentials_from_elements_at_0_K_eV": {"Cd": -0.04, "K": -0.75}, "in_equilibrium_with": ["solid KCd₁₃ from the Materials Project", "solid CdO from the Materials Project"]}, "opposite_growth": {"chemical_potentials_from_elements_at_0_K_eV": {"Cd": -1.69, "K": -1.3}, "in_equilibrium_with": ["O₂ gas at 1000 K and 1 bar", "solid K₆CdO₄ from the Materials Project"], "adds_to_formation_energy_eV": 1.11}}, "structure": {"cell": {"a": 9.974, "b": 6.173, "c": 6.196}, "sites": [["K", "8d", 0.1554, 0.102, 0.1087], ["Cd", "4c", 0, 0.5388, 0.25], ["O", "8d", 0.0992, 0.3003, 0.4794]], "relaxed_in": "r²SCAN", "starting_structure": "a measured one from the Crystallography Open Database"}, "ground_state": {"method": "r²SCAN", "program": "our DFT code", "energy_above_hull_meV_per_atom": 0, "magnetic_order": "none"}, "notes_on_the_results": {"notes": ["Aligned by the mean electrostatic potential, HSE06's valence-band top lies 0.67 eV below r²SCAN's, and its conduction-band bottom 0.25 eV above r²SCAN's, whose gap is 1.81 eV with the supercell's settings. Unless it is said below, a deep level stays put while those edges move, so its depth changes by that edge's shift.", "The level (+1/−1) takes more than one electron at once, but there the charge 0 lies 0.09 eV higher by a hydrogen-like estimate, so near that a negative U isn't shown.", "At a charge of +1, it has 4 O at 2.23 to 2.34 Å, where K had 4 O at 2.65 to 2.87 Å. At a charge of −1, it has 3 O at 2.39 to 2.91 Å, where K had 4 O at 2.65 to 2.87 Å (of which 1 O is now 3.42 Å away).", "O₂ is taken as no richer than at 1000 K and 1 bar, and all else is at 0 K. With the Fermi level less than 1.51 eV above the valence-band top its energy is below zero, so it would form until it had pushed the Fermi level back.", "Only the nearest neighbours are listed, so longer bonds may be left out. HSE06 often makes so wide a gap too narrow, by a few tenths of an eV or, in the widest, by over 2 eV, so levels may lie further from one edge or both than is given, and one just inside the true gap may be missed. The edges' error also passes into the formation energies of charged states, and of those with a shallow or localised carrier.", "The remaining notes are on the crystal's structure and ground state.", "Learned potentials relaxed some other structures of this formula and put them higher, and DFT didn't calculate them, so one may still be lower."], "on_the_method": {"known_error": "This sort of defect wasn't checked systematically, but donors' levels deeper than 0.1 eV were 0.4 eV from measured ones on average, and anion vacancies' 0.6 eV; formation energies were 0.5 eV off for Schottky and Frenkel pairs, nearly all in halides, and a like calculation of neutral oxygen vacancies was 0.8 eV off."}}, "run_times": {"this_property": ["Our DFT code, r²SCAN single point (20 atoms, 24 k-points): 21 s on 4 vCPUs (Intel Xeon).", "Our DFT code, HSE06 single point (20 atoms, 24 k-points): 69 s on 16 vCPUs (AMD EPYC).", "Our DFT code, r²SCAN single point with band energies (20 atoms, 75 k-points, bands at 4 k-points): 37 s on 4 vCPUs (Intel Xeon).", "Our DFT code, r²SCAN DFPT Γ-point phonons, permittivity and Born charges with their ground state (20 atoms, 36 k-points, further k-points of its own for the field's response): 97 s on 16 vCPUs (AMD EPYC).", "pydefect, finite-size charge corrections, 10 runs: 2 s each on 4 vCPUs (AMD EPYC), summing to 20 s.", "Its runs, timed or not, include those on the perfect crystal, and any on an element, but not those behind its hull of competing phases."]}}